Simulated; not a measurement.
{"formula": "Sr2CaAu4Zn3", "space_group": "P-4m2", "property": "relaxed structure and formation energy", "method": {"name": "r²SCAN", "program": "dft", "known_error": "On alloys and other crystals with few anions or none in our tests, it missed measured formation enthalpies by 0.05 eV per atom and volumes by 1.5% on average. Its competing phases and elements may have used any of our builds. Put on one zero, their energies agreed within 0.13 meV per atom in nine of ten, but about one magnetic run in fifty ended in another state."}, "notes": ["A learned potential took the relaxation's first steps, and DFT finished it. No distortion of lower symmetry was looked for, except any that an order of spins or orbitals brings, so the crystal may be unstable against one.", "The values with spin–orbit coupling rest on a further run, with no atom moved. All the others leave it out.", "The hull is built from a list of measured and predicted phases of these elements, in the same method. Most of those were relaxed by a learned potential and then loosely by DFT, which in a few left the potential's cell as it was.", "In our tests the cohesive energies of 22 transition metals missed by 0.4 eV per atom on average, and a compound carries its elements' errors in proportion.", "The states at the Fermi level are averaged over about 0.1 eV.", "A label such as Au1 counts that element's sites, in the structure's order.", "The formation energy is relative to fcc Sr (ferromagnetic in r²SCAN, unlike the real metal; the moments lower that metal by about 8 meV per Sr atom), fcc Ca, fcc Au and hcp Zn.", "Our list of phases has no other structure of this formula, so none was compared."], "structure": {"cell": {"a": 4.483, "c": 11.517}, "sites": [["Sr", "2g", 0, 0.5, 0.2773], ["Ca", "1a", 0, 0, 0], ["Au", "1c", 0.5, 0.5, 0.5], ["Au", "1d", 0, 0, 0.5], ["Au", "2g", 0, 0.5, 0.84], ["Zn", "1b", 0.5, 0.5, 0], ["Zn", "2g", 0, 0.5, 0.6171]], "relaxed_in": "r²SCAN", "before_relaxation": {"source": "a calculated one from the Alexandria database", "space_group": "P-4m2", "cell": {"a": 4.471, "c": 11.944}, "sites": [["Sr", "2g", 0, 0.5, 0.2765], ["Ca", "1a", 0, 0, 0], ["Au", "1c", 0.5, 0.5, 0.5], ["Au", "1d", 0, 0, 0.5], ["Au", "2g", 0, 0.5, 0.8396], ["Zn", "1b", 0.5, 0.5, 0], ["Zn", "2g", 0, 0.5, 0.6208]]}}, "values": {"formation_energy_eV_per_atom": -0.577, "energy_above_hull_meV_per_atom": 71, "cohesive_energy_eV_per_atom": 2.96, "band_gap_eV": 0.0, "states_at_fermi_level_per_eV_per_atom": 0.47, "unenhanced_sommerfeld_coefficient_mJ_per_K2_per_mol_of_atoms": 1.12, "density_g_per_cm3": 8.6, "volume_Å3_per_atom": 23.15, "magnetic_order": "none", "formation_energy_with_spin_orbit_eV_per_atom": -0.585, "band_gap_with_spin_orbit_eV": 0.0, "states_at_fermi_level_with_spin_orbit_per_eV_per_atom": 0.47, "dimensions_of_bonding": 3, "is_polar": false, "nearest_neighbours_Å": {"Au–Zn": 2.57, "Ca–Au": 2.9, "Sr–Zn": 3.4}, "neighbours": {"Sr": "7 Zn (4 at 3.40, 2 at 3.90 and 1 at 3.91 Å), 8 Au (4 at 3.41 and 4 at 3.45 Å) and 2 Ca at 3.90 Å", "Ca": "4 Au at 2.90 Å, 4 Zn at 3.17 Å and 4 Sr at 3.90 Å", "Au1 and Au2": "4 Zn at 2.62 Å, 4 Au at 3.17 Å and 4 Sr at 3.41 Å [distorted cuboctahedron]", "Au3": "3 Zn (1 at 2.57 and 2 at 2.90 Å), 2 Ca at 2.90 Å and 4 Sr at 3.45 Å", "Zn1": "4 Au at 2.90 Å, 4 Ca at 3.17 Å and 4 Sr at 3.90 Å", "Zn2": "5 Au (1 at 2.57 and 4 at 2.62 Å) and 4 Sr at 3.40 Å"}, "lowest_mixture_of_other_formulas": [{"formula": "Sr3Au4Zn2", "space_group": "C2/m", "share_of_atoms": 0.45, "formation_energy_eV_per_atom": -0.69, "structure_is_from": "OQMD"}, {"formula": "CaAuZn", "space_group": "Pnma", "share_of_atoms": 0.3, "formation_energy_eV_per_atom": -0.66, "structure_is_by_analogy": true}, {"formula": "SrAu2Zn2", "space_group": "I4/mmm", "share_of_atoms": 0.25, "formation_energy_eV_per_atom": -0.558, "structure_is_from": "OQMD"}], "energy_above_that_mixture_meV_per_atom": 71}, "notes_on_the_results": {"notes": ["No lower state came from starting with parallel spins."]}, "run_times": {"relaxation_and_ground_state": ["The learned potential PET-MAD, first guess at the structure, which DFT may not use (10 atoms): 15 s on 4 vCPUs (AMD EPYC).", "r²SCAN single point, 5 runs (10 atoms): from 17 s (384 k-points) to 40 s (36 k-points, spin-polarised) on 4 vCPUs, summing to 2.2 min.", "r²SCAN relaxation (10 atoms, 192 k-points, 5 steps): 16 s on 16 vCPUs (Intel Xeon).", "r²SCAN single point with band energies (10 atoms, 196 k-points, bands at 121 k-points): 26 s on 16 vCPUs (Intel Xeon).", "r²SCAN single point with density of states (10 atoms, 147 k-points, 1,176-point k-mesh for the density of states): 10 s on 16 vCPUs (AMD EPYC).", "r²SCAN+SOC single point with density of states (10 atoms, 147 k-points, 1,176-point k-mesh for the density of states): 76 s on 16 vCPUs (Intel Xeon).", "Together these used 44 vCPU-minutes."]}}